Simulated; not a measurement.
{"material": "amorphous Ta₀.₉Er₀.₁O₂.₄ on GaN", "family": "amorphous insulators on GaN and silicon carbide", "design": {"channel": "GaN", "host": "Ta", "guest": "Er", "share": 0.1, "nitrogen": 0}, "what": "one periodic stack of amorphous Ta₀.₉Er₀.₁O₂.₄ and GaN(0001), with two interfaces", "formula": "Er3Ga120Ta27H18N120O81", "method": "Quenched from the melt with the learned potential PET-MAD, and partly relaxed in r²SCAN (our DFT code) with the channel's inner planes held. The barriers use this stack's line-up, HSE06 edges for the channel, and dielectric-dependent PBE0 edges for the vibrating glass. The channel is two mirrored halves, whose backs are capped with hydrogen and face each other across a gap.", "check_against_measurements": {"summary": "Barriers for holes were compared with 18 photoemission values from three groups, mostly of simple oxides on GaN. A change of insulator within one group's values was 0.63 eV off, against 1.03 eV for predicting no change, but among the metal oxides alone it was hardly better than predicting no change. Barriers for electrons failed the same check (1.6 eV off, no better than no change), and oxynitrides, the interface's own dipole and the other properties are unchecked.", "properties": {"barrier for holes": {"bar": "missed, with an error in a change of 0.63 eV, where 0.5 was allowed and predicting no change gives 1.03", "least_change_taken_as_resolved": "0.65 eV"}}, "failed": {"barrier for electrons": "an error in a change of 1.63 eV, against a bar of 0.50 and 1.60 for predicting no change"}}, "known_limit": "Against 12 measured cases on GaN and SiC, ten of this method's conduction edges were within about 0.8 eV, as often high as low. MgO's was about 3 eV too low, and that of an oxide of Al and Ti 1.5 eV too high. So a change in the barrier for electrons between insulators was no better than predicting none. Where our DFT code holds a lanthanide's 4f shell in the core, it uses pslibrary's PAW files with an added f projector. That projector was set by agreement with VASP, so a repeat in VASP isn't wholly independent.", "caveats": ["The learned potential treated Er as Y. DFT has Er with its 4f shell in the core, so the edges leave out any 4f levels.", "By our own rule, a cell is partly crystallised if its cations' strongest Bragg peak is over half a perfect crystal's. Glassy ones have 0.15 to 0.4 of it, and some lie between.", "The hybrid's gaps of these glasses can miss those of real films by about 2 eV either way. Silica's is 9.9 eV against a measured 8.9 (Afanas'ev and Stesmans, 2000), and MgO's barriers on GaN are 2.3 eV for holes and 0.1 for electrons, against a measured 1.2 and 2.8 (Supardan and colleagues, 2019)."], "against_photoemission": "This very pair wasn't compared. In the check's Ta₂O₅ on GaN, the insulator's conduction edge over the channel's valence edge is 0.78 eV above one group's measured value, and the barrier for holes is 0.44 eV above one group's measured value. This design may miss by another amount.", "quench_ps": 13.8, "partly_crystallised": false, "strongest_bragg_peak_of_the_cations": 0.362, "barriers_ev": {"electrons": 1.217, "holes": 1.252}, "r2scan_gap_at_one_k_point_ev": 2.415, "largest_force_left_ev_angstrom": 0.119, "structure_from_learned_potential": {"lattice_angstrom": [[9.567, 5.524, 0.0], [-9.567, 5.524, 0.0], [0.0, 0.0, 47.187]], "sites_fractional": [["Ga", 0.9979, 0.4943, 0.5979], ["Ga", 0.1699, 0.834, 0.5946], ["Ga", 0.0001, 0.0013, 0.5945], ["Ga", 0.1699, 0.3343, 0.5946], ["Ga", 0.3352, 0.6653, 0.5952], ["Ga", 0.3337, 0.1679, 0.5936], ["Ga", 0.4994, 0.5012, 0.592], ["Ga", 0.6669, 0.8343, 0.5943], ["Ga", 0.5011, 0.0005, 0.5945], ["Ga", 0.6673, 0.3313, 0.5943], ["Ga", 0.834, 0.6671, 0.5935], ["Ga", 0.8307, 0.1635, 0.595], ["N", 0.1641, 0.6626, 0.5829], ["N", 0.3348, 0.0003, 0.5806], ["N", 0.1665, 0.1665, 0.581], ["N", 0.3327, 0.4999, 0.5795], ["N", 0.5001, 0.8338, 0.5814], ["N", 0.5017, 0.3338, 0.581], ["N", 0.6683, 0.6687, 0.5801], ["N", 0.8335, 0.9998, 0.5806], ["N", 0.667, 0.165, 0.5803], ["N", 0.8355, 0.4992, 0.582], ["N", 0.0029, 0.835, 0.5815], ["N", 0.9992, 0.3307, 0.5824], ["Ga", 0.1659, 0.6654, 0.5406], ["Ga", 0.3337, 0.9999, 0.5395], ["Ga", 0.1665, 0.1668, 0.5396], ["Ga", 0.3329, 0.5001, 0.539], ["Ga", 0.4999, 0.8333, 0.5399], ["Ga", 0.5005, 0.3332, 0.5394], ["Ga", 0.6671, 0.6675, 0.5392], ["Ga", 0.8333, 0.0001, 0.5396], ["Ga", 0.6668, 0.166, 0.5395], ["Ga", 0.8342, 0.4997, 0.5401], ["Ga", 0.0007, 0.834, 0.5398], ["Ga", 0.9998, 0.3332, 0.5404], ["N", 0.0, 0.5, 0.526], ["N", 0.1667, 0.8333, 0.526], ["N", 0.0, 0.0, 0.526], ["N", 0.1667, 0.3333, 0.526], ["N", 0.3333, 0.6667, 0.526], ["N", 0.3333, 0.1667, 0.526], ["N", 0.5, 0.5, 0.526], ["N", 0.6667, 0.8333, 0.526], ["N", 0.5, 0.0, 0.526], ["N", 0.6667, 0.3333, 0.526], ["N", 0.8333, 0.6667, 0.526], ["N", 0.8333, 0.1667, 0.526], ["Ga", 0.0, 0.5, 0.4845], ["Ga", 0.1667, 0.8333, 0.4845], ["Ga", 0.0, 0.0, 0.4845], ["Ga", 0.1667, 0.3333, 0.4845], ["Ga", 0.3333, 0.6667, 0.4845], ["Ga", 0.3333, 0.1667, 0.4845], ["Ga", 0.5, 0.5, 0.4845], ["Ga", 0.6667, 0.8333, 0.4845], ["Ga", 0.5, 0.0, 0.4845], ["Ga", 0.6667, 0.3333, 0.4845], ["Ga", 0.8333, 0.6667, 0.4845], ["Ga", 0.8333, 0.1667, 0.4845], ["N", 0.1667, 0.6667, 0.471], ["N", 0.3333, 1.0, 0.471], ["N", 0.1667, 0.1667, 0.471], ["N", 0.3333, 0.5, 0.471], ["N", 0.5, 0.8333, 0.471], ["N", 0.5, 0.3333, 0.471], ["N", 0.6667, 0.6667, 0.471], ["N", 0.8333, 1.0, 0.471], ["N", 0.6667, 0.1667, 0.471], ["N", 0.8333, 0.5, 0.471], ["N", 0.0, 0.8333, 0.471], ["N", 1.0, 0.3333, 0.471], ["Ga", 0.1667, 0.6667, 0.4295], ["Ga", 0.3333, 1.0, 0.4295], ["Ga", 0.1667, 0.1667, 0.4295], ["Ga", 0.3333, 0.5, 0.4295], ["Ga", 0.5, 0.8333, 0.4295], ["Ga", 0.5, 0.3333, 0.4295], ["Ga", 0.6667, 0.6667, 0.4295], ["Ga", 0.8333, 1.0, 0.4295], ["Ga", 0.6667, 0.1667, 0.4295], ["Ga", 0.8333, 0.5, 0.4295], ["Ga", 0.0, 0.8333, 0.4295], ["Ga", 1.0, 0.3333, 0.4295], ["N", 0.0, 0.5, 0.4159], ["N", 0.1667, 0.8333, 0.4159], ["N", 0.0, 0.0, 0.4159], ["N", 0.1667, 0.3333, 0.4159], ["N", 0.3333, 0.6667, 0.4159], ["N", 0.3333, 0.1667, 0.4159], ["N", 0.5, 0.5, 0.4159], ["N", 0.6667, 0.8333, 0.4159], ["N", 0.5, 0.0, 0.4159], ["N", 0.6667, 0.3333, 0.4159], ["N", 0.8333, 0.6667, 0.4159], ["N", 0.8333, 0.1667, 0.4159], ["Ga", 0.0, 0.5, 0.3744], ["Ga", 0.1667, 0.8333, 0.3744], ["Ga", 0.0, 0.0, 0.3744], ["Ga", 0.1667, 0.3333, 0.3744], ["Ga", 0.3333, 0.6667, 0.3744], ["Ga", 0.3333, 0.1667, 0.3744], ["Ga", 0.5, 0.5, 0.3744], ["Ga", 0.6667, 0.8333, 0.3744], ["Ga", 0.5, 0.0, 0.3744], ["Ga", 0.6667, 0.3333, 0.3744], ["Ga", 0.8333, 0.6667, 0.3744], ["Ga", 0.8333, 0.1667, 0.3744], ["N", 0.1667, 0.6667, 0.3609], ["N", 0.3333, 1.0, 0.3609], ["N", 0.1667, 0.1667, 0.3609], ["N", 0.3333, 0.5, 0.3609], ["N", 0.5, 0.8333, 0.3609], ["N", 0.5, 0.3333, 0.3609], ["N", 0.6667, 0.6667, 0.3609], ["N", 0.8333, 1.0, 0.3609], ["N", 0.6667, 0.1667, 0.3609], ["N", 0.8333, 0.5, 0.3609], ["N", 0.0, 0.8333, 0.3609], ["N", 1.0, 0.3333, 0.3609], ["H", 0.3333, 1.0, 0.3393], ["H", 0.1667, 0.1667, 0.3393], ["H", 0.3333, 0.5, 0.3393], ["H", 0.5, 0.8333, 0.3393], ["H", 0.6667, 0.6667, 0.3393], ["H", 0.6667, 0.1667, 0.3393], ["H", 0.8333, 0.5, 0.3393], ["H", 0.0, 0.8333, 0.3393], ["H", 1.0, 0.3333, 0.3393], ["Ga", 0.0005, 0.503, 0.0009], ["Ga", 0.1664, 0.836, 0.0002], ["Ga", 0.0015, 0.0016, 0.9999], ["Ga", 0.1643, 0.3343, 0.9989], ["Ga", 0.334, 0.6687, 0.0001], ["Ga", 0.3304, 0.1651, 0.9989], ["Ga", 0.5014, 0.5004, 0.9987], ["Ga", 0.6689, 0.835, 0.0017], ["Ga", 0.5, 0.9979, 0.9996], ["Ga", 0.6647, 0.3332, 0.0008], ["Ga", 0.8342, 0.667, 0.9995], ["Ga", 0.8342, 0.1722, 0.0002], ["N", 0.1671, 0.6694, 0.0138], ["N", 0.3341, 0.0014, 0.0133], ["N", 0.1661, 0.1689, 0.0129], ["N", 0.3338, 0.4998, 0.0122], ["N", 0.5019, 0.8329, 0.0142], ["N", 0.4962, 0.3319, 0.0126], ["N", 0.6666, 0.6649, 0.0134], ["N", 0.8365, 0.0059, 0.0134], ["N", 0.6638, 0.1655, 0.0137], ["N", 0.8319, 0.5011, 0.014], ["N", 0.9991, 0.8345, 0.0139], ["N", 0.0022, 0.3376, 0.014], ["Ga", 0.1668, 0.6672, 0.055], ["Ga", 0.3337, 0.0004, 0.0547], ["Ga", 0.1667, 0.1671, 0.0545], ["Ga", 0.3335, 0.4998, 0.0542], ["Ga", 0.5002, 0.8334, 0.0552], ["Ga", 0.4991, 0.333, 0.0545], ["Ga", 0.6667, 0.6658, 0.0548], ["Ga", 0.8344, 0.0014, 0.0549], ["Ga", 0.6661, 0.1661, 0.0549], ["Ga", 0.8333, 0.5005, 0.0551], ["Ga", 0.9998, 0.8334, 0.055], ["Ga", 0.0007, 0.334, 0.055], ["N", 0.0, 0.5, 0.0686], ["N", 0.1667, 0.8333, 0.0686], ["N", 0.0, 0.0, 0.0686], ["N", 0.1667, 0.3333, 0.0686], ["N", 0.3333, 0.6667, 0.0686], ["N", 0.3333, 0.1667, 0.0686], ["N", 0.5, 0.5, 0.0686], ["N", 0.6667, 0.8333, 0.0686], ["N", 0.5, 0.0, 0.0686], ["N", 0.6667, 0.3333, 0.0686], ["N", 0.8333, 0.6667, 0.0686], ["N", 0.8333, 0.1667, 0.0686], ["Ga", 0.0, 0.5, 0.1101], ["Ga", 0.1667, 0.8333, 0.1101], ["Ga", 0.0, 0.0, 0.1101], ["Ga", 0.1667, 0.3333, 0.1101], ["Ga", 0.3333, 0.6667, 0.1101], ["Ga", 0.3333, 0.1667, 0.1101], ["Ga", 0.5, 0.5, 0.1101], ["Ga", 0.6667, 0.8333, 0.1101], ["Ga", 0.5, 0.0, 0.1101], ["Ga", 0.6667, 0.3333, 0.1101], ["Ga", 0.8333, 0.6667, 0.1101], ["Ga", 0.8333, 0.1667, 0.1101], ["N", 0.1667, 0.6667, 0.1236], ["N", 0.3333, 1.0, 0.1236], ["N", 0.1667, 0.1667, 0.1236], ["N", 0.3333, 0.5, 0.1236], ["N", 0.5, 0.8333, 0.1236], ["N", 0.5, 0.3333, 0.1236], ["N", 0.6667, 0.6667, 0.1236], ["N", 0.8333, 1.0, 0.1236], ["N", 0.6667, 0.1667, 0.1236], ["N", 0.8333, 0.5, 0.1236], ["N", 0.0, 0.8333, 0.1236], ["N", 1.0, 0.3333, 0.1236], ["Ga", 0.1667, 0.6667, 0.1651], ["Ga", 0.3333, 1.0, 0.1651], ["Ga", 0.1667, 0.1667, 0.1651], ["Ga", 0.3333, 0.5, 0.1651], ["Ga", 0.5, 0.8333, 0.1651], ["Ga", 0.5, 0.3333, 0.1651], ["Ga", 0.6667, 0.6667, 0.1651], ["Ga", 0.8333, 1.0, 0.1651], ["Ga", 0.6667, 0.1667, 0.1651], ["Ga", 0.8333, 0.5, 0.1651], ["Ga", 0.0, 0.8333, 0.1651], ["Ga", 1.0, 0.3333, 0.1651], ["N", 0.0, 0.5, 0.1787], ["N", 0.1667, 0.8333, 0.1787], ["N", 0.0, 0.0, 0.1787], ["N", 0.1667, 0.3333, 0.1787], ["N", 0.3333, 0.6667, 0.1787], ["N", 0.3333, 0.1667, 0.1787], ["N", 0.5, 0.5, 0.1787], ["N", 0.6667, 0.8333, 0.1787], ["N", 0.5, 0.0, 0.1787], ["N", 0.6667, 0.3333, 0.1787], ["N", 0.8333, 0.6667, 0.1787], ["N", 0.8333, 0.1667, 0.1787], ["Ga", 0.0, 0.5, 0.2202], ["Ga", 0.1667, 0.8333, 0.2202], ["Ga", 0.0, 0.0, 0.2202], ["Ga", 0.1667, 0.3333, 0.2202], ["Ga", 0.3333, 0.6667, 0.2202], ["Ga", 0.3333, 0.1667, 0.2202], ["Ga", 0.5, 0.5, 0.2202], ["Ga", 0.6667, 0.8333, 0.2202], ["Ga", 0.5, 0.0, 0.2202], ["Ga", 0.6667, 0.3333, 0.2202], ["Ga", 0.8333, 0.6667, 0.2202], ["Ga", 0.8333, 0.1667, 0.2202], ["N", 0.1667, 0.6667, 0.2337], ["N", 0.3333, 1.0, 0.2337], ["N", 0.1667, 0.1667, 0.2337], ["N", 0.3333, 0.5, 0.2337], ["N", 0.5, 0.8333, 0.2337], ["N", 0.5, 0.3333, 0.2337], ["N", 0.6667, 0.6667, 0.2337], ["N", 0.8333, 1.0, 0.2337], ["N", 0.6667, 0.1667, 0.2337], ["N", 0.8333, 0.5, 0.2337], ["N", 0.0, 0.8333, 0.2337], ["N", 1.0, 0.3333, 0.2337], ["H", 0.3333, 1.0, 0.2553], ["H", 0.1667, 0.1667, 0.2553], ["H", 0.3333, 0.5, 0.2553], ["H", 0.5, 0.8333, 0.2553], ["H", 0.6667, 0.6667, 0.2553], ["H", 0.6667, 0.1667, 0.2553], ["H", 0.8333, 0.5, 0.2553], ["H", 0.0, 0.8333, 0.2553], ["H", 1.0, 0.3333, 0.2553], ["O", 0.3962, 0.4699, 0.7386], ["Ta", 0.2768, 0.7156, 0.7992], ["O", 0.3234, 0.9635, 0.9205], ["O", 0.4535, 0.4394, 0.7997], ["O", 0.2563, 0.1014, 0.8914], ["Ta", 0.1216, 0.1395, 0.8692], ["O", 0.8151, 0.8226, 0.676], ["O", 0.2963, 0.1404, 0.9599], ["Ta", 0.3734, 0.8261, 0.9355], ["O", 0.871, 0.5125, 0.9154], ["O", 0.8575, 0.8862, 0.7928], ["O", 0.7126, 0.1724, 0.7349], ["Ta", 0.995, 0.4605, 0.6768], ["O", 0.767, 0.3346, 0.6856], ["Ta", 0.8009, 0.1742, 0.8823], ["O", 0.011, 0.8355, 0.9177], ["O", 0.0549, 0.1782, 0.8185], ["Er", 0.6005, 0.0682, 0.8275], ["Ta", 0.192, 0.0097, 0.9325], ["O", 0.0898, 0.6732, 0.7926], ["O", 0.4964, 0.0133, 0.6341], ["O", 0.5085, 0.5259, 0.6308], ["O", 0.7915, 0.5281, 0.8128], ["Ta", 0.3217, 0.5011, 0.6569], ["O", 0.4879, 0.1056, 0.8624], ["O", 0.3283, 0.1593, 0.6328], ["Ta", 0.8425, 0.8421, 0.9397], ["O", 0.6773, 0.3453, 0.962], ["O", 0.0025, 0.6228, 0.6866], ["O", 0.2038, 0.357, 0.6327], ["O", 0.0057, 0.9835, 0.96], ["Ta", 0.6624, 0.6593, 0.6542], ["O", 0.7824, 0.9326, 0.7363], ["Ta", 0.8105, 0.3383, 0.9398], ["O", 0.3322, 0.6836, 0.9618], ["O", 0.9601, 0.0824, 0.6904], ["Ta", 0.3794, 0.528, 0.7733], ["O", 0.804, 0.0944, 0.809], ["O", 0.7303, 0.843, 0.8487], ["O", 0.3263, 0.4842, 0.92], ["Ta", 0.1366, 0.3272, 0.9207], ["O", 0.1878, 0.3959, 0.7819], ["Er", 0.0027, 0.7946, 0.6652], ["O", 0.6991, 0.2096, 0.9116], ["Ta", 0.6431, 0.8138, 0.8857], ["O", 0.3609, 0.3801, 0.6827], ["O", 0.9609, 0.3104, 0.7044], ["O", 0.5771, 0.6918, 0.7771], ["Ta", 0.8981, 0.5516, 0.7783], ["O", 0.1415, 0.3267, 0.9598], ["O", 0.8407, 0.2177, 0.9628], ["O", 0.5006, 0.3563, 0.9046], ["O", 0.9821, 0.0084, 0.6338], ["O", 0.6858, 0.4026, 0.7675], ["O", 0.6513, 0.9926, 0.8716], ["Ta", 0.8581, 0.1233, 0.7186], ["O", 0.6842, 0.8373, 0.6339], ["O", 0.555, 0.3388, 0.7193], ["Ta", 0.6015, 0.3919, 0.8058], ["O", 0.8058, 0.9345, 0.9082], ["O", 0.1865, 0.5138, 0.6794], ["O", 0.0968, 0.1417, 0.9143], ["O", 0.4879, 0.9654, 0.9615], ["O", 0.9808, 0.4609, 0.6373], ["Ta", 0.9919, 0.2615, 0.7903], ["Ta", 0.013, 0.6656, 0.9341], ["O", 0.1775, 0.6902, 0.9186], ["O", 0.6845, 0.6851, 0.9149], ["O", 0.9008, 0.4855, 0.7393], ["O", 0.5503, 0.3922, 0.8471], ["O", 0.4922, 0.1173, 0.6797], ["O", 0.937, 0.1271, 0.8677], ["O", 0.4985, 0.8117, 0.9103], ["Ta", 0.6561, 0.1669, 0.6585], ["O", 0.5181, 0.5014, 0.9592], ["Er", 0.3733, 0.4648, 0.846], ["O", 0.3482, 0.6511, 0.6332], ["Ta", 0.8828, 0.9824, 0.8256], ["O", 0.5103, 0.6146, 0.8776], ["O", 0.6711, 0.2982, 0.6323], ["Ta", 0.7469, 0.773, 0.7573], ["O", 0.1946, 0.3423, 0.8767], ["O", 0.9581, 0.1821, 0.7547], ["O", 0.4012, 0.891, 0.8107], ["O", 0.1858, 0.8551, 0.634], ["Ta", 0.725, 0.3407, 0.727], ["Ta", 0.5193, 0.4808, 0.7057], ["O", 0.7225, 0.0561, 0.6835], ["O", 0.8266, 0.6748, 0.6325], ["Ta", 0.3282, 0.0246, 0.6552], ["O", 0.7787, 0.259, 0.8527], ["O", 0.6631, 0.6426, 0.7281], ["O", 0.8573, 0.6882, 0.9598], ["O", 0.2948, 0.2248, 0.8463], ["O", 0.6726, 0.5307, 0.6787], ["O", 0.9838, 0.5151, 0.9618], ["O", 0.0274, 0.9712, 0.8479], ["O", 0.9293, 0.3891, 0.7919], ["O", 0.192, 0.9712, 0.682], ["O", 0.7124, 0.8401, 0.964], ["Ta", 0.4383, 0.2295, 0.8715], ["Ta", 0.8429, 0.9962, 0.6585], ["O", 0.9672, 0.3192, 0.9104], ["O", 0.5483, 0.2098, 0.8068], ["O", 0.8, 0.1306, 0.6345], ["O", 0.318, 0.5988, 0.8206], ["O", 0.1583, 0.8391, 0.9609], ["Ta", 0.5083, 0.515, 0.9206], ["O", 0.8726, 0.6971, 0.764], ["O", 0.3352, 0.678, 0.7653], ["O", 0.5118, 0.6379, 0.6794]]}, "structure_after_r2scan": {"lattice_angstrom": [[9.567, 5.524, 0.0], [-9.567, 5.524, 0.0], [0.0, 0.0, 47.187]], "sites_fractional": [["Ga", 0.9983, 0.4934, 0.5979], ["Ga", 0.1698, 0.833, 0.5945], ["Ga", 0.0004, 0.0006, 0.5947], ["Ga", 0.1706, 0.334, 0.5947], ["Ga", 0.3357, 0.6645, 0.5954], ["Ga", 0.3339, 0.1669, 0.5939], ["Ga", 0.4998, 0.5006, 0.5924], ["Ga", 0.6674, 0.8334, 0.5946], ["Ga", 0.5011, 0.9995, 0.5948], ["Ga", 0.6677, 0.33, 0.5945], ["Ga", 0.834, 0.666, 0.5938], ["Ga", 0.8309, 0.1625, 0.5951], ["N", 0.1647, 0.6619, 0.5829], ["N", 0.3351, 0.9998, 0.5807], ["N", 0.167, 0.1659, 0.5812], ["N", 0.3336, 0.4995, 0.5797], ["N", 0.5006, 0.833, 0.5816], ["N", 0.5021, 0.333, 0.5813], ["N", 0.6686, 0.6681, 0.5803], ["N", 0.8337, 0.9989, 0.5808], ["N", 0.6672, 0.1639, 0.5804], ["N", 0.8356, 0.4982, 0.5821], ["N", 0.0027, 0.8342, 0.5815], ["N", 0.9996, 0.3299, 0.5825], ["Ga", 0.166, 0.6653, 0.5406], ["Ga", 0.3338, 0.9999, 0.5396], ["Ga", 0.1665, 0.1668, 0.5397], ["Ga", 0.333, 0.5001, 0.5392], ["Ga", 0.5001, 0.8333, 0.54], ["Ga", 0.5005, 0.3332, 0.5396], ["Ga", 0.6672, 0.6675, 0.5393], ["Ga", 0.8333, 0.0, 0.5397], ["Ga", 0.6667, 0.1659, 0.5395], ["Ga", 0.8342, 0.4997, 0.5402], ["Ga", 0.0006, 0.8339, 0.5399], ["Ga", 0.9998, 0.333, 0.5404], ["N", 0.0, 0.5, 0.526], ["N", 0.1667, 0.8333, 0.526], ["N", 0.0, 0.0, 0.526], ["N", 0.1667, 0.3333, 0.526], ["N", 0.3333, 0.6667, 0.526], ["N", 0.3333, 0.1667, 0.526], ["N", 0.5, 0.5, 0.526], ["N", 0.6667, 0.8333, 0.526], ["N", 0.5, 0.0, 0.526], ["N", 0.6667, 0.3333, 0.526], ["N", 0.8333, 0.6667, 0.526], ["N", 0.8333, 0.1667, 0.526], ["Ga", 0.0, 0.5, 0.4845], ["Ga", 0.1667, 0.8333, 0.4845], ["Ga", 0.0, 0.0, 0.4845], ["Ga", 0.1667, 0.3333, 0.4845], ["Ga", 0.3333, 0.6667, 0.4845], ["Ga", 0.3333, 0.1667, 0.4845], ["Ga", 0.5, 0.5, 0.4845], ["Ga", 0.6667, 0.8333, 0.4845], ["Ga", 0.5, 0.0, 0.4845], ["Ga", 0.6667, 0.3333, 0.4845], ["Ga", 0.8333, 0.6667, 0.4845], ["Ga", 0.8333, 0.1667, 0.4845], ["N", 0.1667, 0.6667, 0.471], ["N", 0.3333, 1.0, 0.471], ["N", 0.1667, 0.1667, 0.471], ["N", 0.3333, 0.5, 0.471], ["N", 0.5, 0.8333, 0.471], ["N", 0.5, 0.3333, 0.471], ["N", 0.6667, 0.6667, 0.471], ["N", 0.8333, 1.0, 0.471], ["N", 0.6667, 0.1667, 0.471], ["N", 0.8333, 0.5, 0.471], ["N", 0.0, 0.8333, 0.471], ["N", 1.0, 0.3333, 0.471], ["Ga", 0.1667, 0.6667, 0.4295], ["Ga", 0.3333, 1.0, 0.4295], ["Ga", 0.1667, 0.1667, 0.4295], ["Ga", 0.3333, 0.5, 0.4295], ["Ga", 0.5, 0.8333, 0.4295], ["Ga", 0.5, 0.3333, 0.4295], ["Ga", 0.6667, 0.6667, 0.4295], ["Ga", 0.8333, 1.0, 0.4295], ["Ga", 0.6667, 0.1667, 0.4295], ["Ga", 0.8333, 0.5, 0.4295], ["Ga", 0.0, 0.8333, 0.4295], ["Ga", 1.0, 0.3333, 0.4295], ["N", 0.0, 0.5, 0.4159], ["N", 0.1667, 0.8333, 0.4159], ["N", 0.0, 0.0, 0.4159], ["N", 0.1667, 0.3333, 0.4159], ["N", 0.3333, 0.6667, 0.4159], ["N", 0.3333, 0.1667, 0.4159], ["N", 0.5, 0.5, 0.4159], ["N", 0.6667, 0.8333, 0.4159], ["N", 0.5, 0.0, 0.4159], ["N", 0.6667, 0.3333, 0.4159], ["N", 0.8333, 0.6667, 0.4159], ["N", 0.8333, 0.1667, 0.4159], ["Ga", 0.0, 0.5, 0.3744], ["Ga", 0.1667, 0.8333, 0.3744], ["Ga", 0.0, 0.0, 0.3744], ["Ga", 0.1667, 0.3333, 0.3744], ["Ga", 0.3333, 0.6667, 0.3744], ["Ga", 0.3333, 0.1667, 0.3744], ["Ga", 0.5, 0.5, 0.3744], ["Ga", 0.6667, 0.8333, 0.3744], ["Ga", 0.5, 0.0, 0.3744], ["Ga", 0.6667, 0.3333, 0.3744], ["Ga", 0.8333, 0.6667, 0.3744], ["Ga", 0.8333, 0.1667, 0.3744], ["N", 0.1667, 0.6667, 0.3609], ["N", 0.3333, 1.0, 0.3609], ["N", 0.1667, 0.1667, 0.3609], ["N", 0.3333, 0.5, 0.3609], ["N", 0.5, 0.8333, 0.3609], ["N", 0.5, 0.3333, 0.3609], ["N", 0.6667, 0.6667, 0.3609], ["N", 0.8333, 1.0, 0.3609], ["N", 0.6667, 0.1667, 0.3609], ["N", 0.8333, 0.5, 0.3609], ["N", 0.0, 0.8333, 0.3609], ["N", 1.0, 0.3333, 0.3609], ["H", 0.3333, 1.0, 0.3393], ["H", 0.1667, 0.1667, 0.3393], ["H", 0.3333, 0.5, 0.3393], ["H", 0.5, 0.8333, 0.3393], ["H", 0.6667, 0.6667, 0.3393], ["H", 0.6667, 0.1667, 0.3393], ["H", 0.8333, 0.5, 0.3393], ["H", 0.0, 0.8333, 0.3393], ["H", 1.0, 0.3333, 0.3393], ["Ga", 0.9996, 0.503, 0.0009], ["Ga", 0.1655, 0.8358, 0.0001], ["Ga", 0.0008, 0.0018, 0.9999], ["Ga", 0.1635, 0.334, 0.9986], ["Ga", 0.3325, 0.6684, 0.0001], ["Ga", 0.3296, 0.165, 0.9986], ["Ga", 0.5008, 0.5012, 0.9986], ["Ga", 0.6683, 0.8352, 0.002], ["Ga", 0.4987, 0.9977, 0.9995], ["Ga", 0.664, 0.3332, 0.0007], ["Ga", 0.8336, 0.6673, 0.9997], ["Ga", 0.8335, 0.1726, 0.0002], ["N", 0.1662, 0.6696, 0.0138], ["N", 0.3332, 0.0015, 0.0131], ["N", 0.1658, 0.1691, 0.0128], ["N", 0.3329, 0.4997, 0.0121], ["N", 0.5009, 0.8328, 0.0141], ["N", 0.4955, 0.3322, 0.0124], ["N", 0.6664, 0.6652, 0.0135], ["N", 0.8362, 0.0063, 0.0134], ["N", 0.663, 0.1655, 0.0136], ["N", 0.8312, 0.5011, 0.0139], ["N", 0.9987, 0.8348, 0.0139], ["N", 0.0019, 0.338, 0.0139], ["Ga", 0.1666, 0.6673, 0.055], ["Ga", 0.3335, 0.0004, 0.0546], ["Ga", 0.1667, 0.1672, 0.0545], ["Ga", 0.3332, 0.4997, 0.0542], ["Ga", 0.4999, 0.8334, 0.0551], ["Ga", 0.4989, 0.333, 0.0544], ["Ga", 0.6667, 0.6658, 0.0549], ["Ga", 0.8345, 0.0016, 0.0549], ["Ga", 0.6659, 0.1661, 0.0548], ["Ga", 0.8332, 0.5005, 0.0551], ["Ga", 0.9998, 0.8334, 0.0549], ["Ga", 0.0008, 0.3341, 0.055], ["N", 0.0, 0.5, 0.0686], ["N", 0.1667, 0.8333, 0.0686], ["N", 0.0, 0.0, 0.0686], ["N", 0.1667, 0.3333, 0.0686], ["N", 0.3333, 0.6667, 0.0686], ["N", 0.3333, 0.1667, 0.0686], ["N", 0.5, 0.5, 0.0686], ["N", 0.6667, 0.8333, 0.0686], ["N", 0.5, 0.0, 0.0686], ["N", 0.6667, 0.3333, 0.0686], ["N", 0.8333, 0.6667, 0.0686], ["N", 0.8333, 0.1667, 0.0686], ["Ga", 0.0, 0.5, 0.1101], ["Ga", 0.1667, 0.8333, 0.1101], ["Ga", 0.0, 0.0, 0.1101], ["Ga", 0.1667, 0.3333, 0.1101], ["Ga", 0.3333, 0.6667, 0.1101], ["Ga", 0.3333, 0.1667, 0.1101], ["Ga", 0.5, 0.5, 0.1101], ["Ga", 0.6667, 0.8333, 0.1101], ["Ga", 0.5, 0.0, 0.1101], ["Ga", 0.6667, 0.3333, 0.1101], ["Ga", 0.8333, 0.6667, 0.1101], ["Ga", 0.8333, 0.1667, 0.1101], ["N", 0.1667, 0.6667, 0.1236], ["N", 0.3333, 1.0, 0.1236], ["N", 0.1667, 0.1667, 0.1236], ["N", 0.3333, 0.5, 0.1236], ["N", 0.5, 0.8333, 0.1236], ["N", 0.5, 0.3333, 0.1236], ["N", 0.6667, 0.6667, 0.1236], ["N", 0.8333, 1.0, 0.1236], ["N", 0.6667, 0.1667, 0.1236], ["N", 0.8333, 0.5, 0.1236], ["N", 0.0, 0.8333, 0.1236], ["N", 1.0, 0.3333, 0.1236], ["Ga", 0.1667, 0.6667, 0.1651], ["Ga", 0.3333, 1.0, 0.1651], ["Ga", 0.1667, 0.1667, 0.1651], ["Ga", 0.3333, 0.5, 0.1651], ["Ga", 0.5, 0.8333, 0.1651], ["Ga", 0.5, 0.3333, 0.1651], ["Ga", 0.6667, 0.6667, 0.1651], ["Ga", 0.8333, 1.0, 0.1651], ["Ga", 0.6667, 0.1667, 0.1651], ["Ga", 0.8333, 0.5, 0.1651], ["Ga", 0.0, 0.8333, 0.1651], ["Ga", 1.0, 0.3333, 0.1651], ["N", 0.0, 0.5, 0.1787], ["N", 0.1667, 0.8333, 0.1787], ["N", 0.0, 0.0, 0.1787], ["N", 0.1667, 0.3333, 0.1787], ["N", 0.3333, 0.6667, 0.1787], ["N", 0.3333, 0.1667, 0.1787], ["N", 0.5, 0.5, 0.1787], ["N", 0.6667, 0.8333, 0.1787], ["N", 0.5, 0.0, 0.1787], ["N", 0.6667, 0.3333, 0.1787], ["N", 0.8333, 0.6667, 0.1787], ["N", 0.8333, 0.1667, 0.1787], ["Ga", 0.0, 0.5, 0.2202], ["Ga", 0.1667, 0.8333, 0.2202], ["Ga", 0.0, 0.0, 0.2202], ["Ga", 0.1667, 0.3333, 0.2202], ["Ga", 0.3333, 0.6667, 0.2202], ["Ga", 0.3333, 0.1667, 0.2202], ["Ga", 0.5, 0.5, 0.2202], ["Ga", 0.6667, 0.8333, 0.2202], ["Ga", 0.5, 0.0, 0.2202], ["Ga", 0.6667, 0.3333, 0.2202], ["Ga", 0.8333, 0.6667, 0.2202], ["Ga", 0.8333, 0.1667, 0.2202], ["N", 0.1667, 0.6667, 0.2337], ["N", 0.3333, 1.0, 0.2337], ["N", 0.1667, 0.1667, 0.2337], ["N", 0.3333, 0.5, 0.2337], ["N", 0.5, 0.8333, 0.2337], ["N", 0.5, 0.3333, 0.2337], ["N", 0.6667, 0.6667, 0.2337], ["N", 0.8333, 1.0, 0.2337], ["N", 0.6667, 0.1667, 0.2337], ["N", 0.8333, 0.5, 0.2337], ["N", 0.0, 0.8333, 0.2337], ["N", 1.0, 0.3333, 0.2337], ["H", 0.3333, 1.0, 0.2553], ["H", 0.1667, 0.1667, 0.2553], ["H", 0.3333, 0.5, 0.2553], ["H", 0.5, 0.8333, 0.2553], ["H", 0.6667, 0.6667, 0.2553], ["H", 0.6667, 0.1667, 0.2553], ["H", 0.8333, 0.5, 0.2553], ["H", 0.0, 0.8333, 0.2553], ["H", 1.0, 0.3333, 0.2553], ["O", 0.3974, 0.4637, 0.7396], ["Ta", 0.2798, 0.7113, 0.8007], ["O", 0.3204, 0.9617, 0.9198], ["O", 0.4537, 0.4344, 0.8007], ["O", 0.2547, 0.098, 0.8906], ["Ta", 0.1212, 0.137, 0.8682], ["O", 0.8172, 0.8206, 0.6759], ["O", 0.2946, 0.1376, 0.9596], ["Ta", 0.3672, 0.8238, 0.9356], ["O", 0.8681, 0.5104, 0.9153], ["O", 0.8543, 0.8796, 0.7936], ["O", 0.7149, 0.1688, 0.7349], ["Ta", 0.9936, 0.461, 0.6768], ["O", 0.7681, 0.3327, 0.6857], ["Ta", 0.7984, 0.1671, 0.883], ["O", 0.0084, 0.8349, 0.9178], ["O", 0.0553, 0.173, 0.8202], ["Er", 0.6021, 0.0645, 0.8286], ["Ta", 0.1895, 0.0088, 0.932], ["O", 0.0915, 0.6675, 0.7936], ["O", 0.4956, 0.0099, 0.6344], ["O", 0.5093, 0.5252, 0.6311], ["O", 0.7935, 0.5237, 0.8132], ["Ta", 0.3216, 0.5007, 0.6573], ["O", 0.488, 0.1018, 0.8625], ["O", 0.3297, 0.1573, 0.633], ["Ta", 0.8395, 0.8422, 0.94], ["O", 0.6756, 0.3441, 0.9618], ["O", 0.0013, 0.6244, 0.6855], ["O", 0.205, 0.3572, 0.6328], ["O", 0.0029, 0.9833, 0.9601], ["Ta", 0.6628, 0.6572, 0.6549], ["O", 0.7842, 0.9296, 0.7367], ["Ta", 0.8083, 0.3365, 0.9397], ["O", 0.3259, 0.6809, 0.9618], ["O", 0.9606, 0.0792, 0.6907], ["Ta", 0.3812, 0.523, 0.7742], ["O", 0.8038, 0.0892, 0.81], ["O", 0.7286, 0.837, 0.8495], ["O", 0.3231, 0.4819, 0.9199], ["Ta", 0.1346, 0.3239, 0.9204], ["O", 0.1887, 0.3896, 0.7835], ["Er", 0.0044, 0.7975, 0.6647], ["O", 0.6963, 0.2073, 0.9116], ["Ta", 0.6377, 0.8091, 0.8864], ["O", 0.3606, 0.3787, 0.683], ["O", 0.961, 0.3088, 0.7048], ["O", 0.5785, 0.6855, 0.7771], ["Ta", 0.902, 0.5496, 0.779], ["O", 0.138, 0.3213, 0.9595], ["O", 0.8385, 0.2161, 0.9627], ["O", 0.4956, 0.3527, 0.9051], ["O", 0.9821, 0.005, 0.634], ["O", 0.6872, 0.397, 0.7678], ["O", 0.6462, 0.9867, 0.8717], ["Ta", 0.8629, 0.1237, 0.7192], ["O", 0.6844, 0.8359, 0.6343], ["O", 0.5568, 0.3353, 0.7195], ["Ta", 0.6037, 0.388, 0.8065], ["O", 0.7989, 0.9351, 0.909], ["O", 0.1852, 0.5123, 0.6796], ["O", 0.0964, 0.1388, 0.9139], ["O", 0.4826, 0.9636, 0.9614], ["O", 0.9813, 0.4594, 0.6373], ["Ta", 0.9927, 0.2563, 0.7914], ["Ta", 0.0092, 0.6636, 0.9341], ["O", 0.1729, 0.6883, 0.9182], ["O", 0.6826, 0.6853, 0.9148], ["O", 0.9037, 0.4843, 0.7397], ["O", 0.552, 0.3896, 0.8476], ["O", 0.4928, 0.1165, 0.6797], ["O", 0.9331, 0.1188, 0.8682], ["O", 0.4926, 0.8066, 0.9107], ["Ta", 0.657, 0.166, 0.659], ["O", 0.5155, 0.5025, 0.9592], ["Er", 0.3732, 0.4584, 0.8465], ["O", 0.3487, 0.6505, 0.6335], ["Ta", 0.8798, 0.9747, 0.8266], ["O", 0.5058, 0.6087, 0.8781], ["O", 0.6714, 0.2952, 0.6324], ["Ta", 0.7488, 0.7694, 0.7574], ["O", 0.1918, 0.3397, 0.876], ["O", 0.9613, 0.18, 0.7553], ["O", 0.4084, 0.8864, 0.8115], ["O", 0.1829, 0.8532, 0.6338], ["Ta", 0.7269, 0.338, 0.728], ["Ta", 0.519, 0.4759, 0.7062], ["O", 0.7247, 0.055, 0.6837], ["O", 0.8273, 0.6738, 0.6327], ["Ta", 0.3285, 0.0218, 0.6553], ["O", 0.7785, 0.2523, 0.8532], ["O", 0.6631, 0.6385, 0.7281], ["O", 0.8545, 0.6877, 0.9599], ["O", 0.2976, 0.2235, 0.8461], ["O", 0.6708, 0.5259, 0.6788], ["O", 0.9822, 0.515, 0.9618], ["O", 0.0264, 0.9648, 0.8483], ["O", 0.9307, 0.3838, 0.7921], ["O", 0.1918, 0.9669, 0.682], ["O", 0.7098, 0.8393, 0.9642], ["Ta", 0.4389, 0.2262, 0.8718], ["Ta", 0.8424, 0.9947, 0.6587], ["O", 0.9642, 0.3147, 0.9105], ["O", 0.5551, 0.2071, 0.8078], ["O", 0.8012, 0.1291, 0.6345], ["O", 0.3224, 0.5941, 0.8216], ["O", 0.1569, 0.8371, 0.9607], ["Ta", 0.5053, 0.5132, 0.9205], ["O", 0.8744, 0.6932, 0.7643], ["O", 0.3353, 0.6717, 0.7667], ["O", 0.5119, 0.6363, 0.6798]]}, "definitions": "The barrier for holes is the channel's valence edge less the insulator's, and that for electrons is the insulator's conduction edge less the channel's. By our own rule, the glass's valence edge passes over one filled level for every 20 anions, which in oxides usually puts it 0.2 to 0.7 eV under the highest, and with nitrogen can put it further. Its conduction edge passes over up to as many empty levels that are spread over fewer than ten atoms.", "run_times": ["r²SCAN and HSE06 on the channel's crystal in our DFT code (4 atoms): 11 s on 16 vCPUs (Intel Xeon).", "melt, quench and vibrations of the glass with PET-MAD, 6 runs (102 atoms): 1,418 to 2,012 s each on 4 vCPUs (AMD EPYC).", "r²SCAN relaxation of the glass in our DFT code, 6 runs (102 atoms): 245 to 783 s each on 16 vCPUs (AMD EPYC, Intel Xeon).", "levels of the glass in our DFT code, once with HSE06 and twice with dielectric-dependent PBE0, 6 runs (102 atoms): 231 to 767 s each on 16 vCPUs (AMD EPYC, Intel Xeon).", "melt and quench of the insulator on the channel with PET-MAD, 10 runs (279 atoms): 890 to 1,611 s each on 16 vCPUs (AMD EPYC, Intel Xeon).", "r²SCAN relaxation of the stack in our DFT code, 10 runs (369 atoms): 392 to 779 s each on 16 vCPUs (AMD EPYC, Intel Xeon)."]}